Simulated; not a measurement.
{"formula": "Mg16InAl12", "space_group": "I-43m", "property": "optical response and colour of a metal", "method": {"name": "r²SCAN", "program": "dft", "known_error": "In our tests on 21 metals, its reflectance near 633 nm missed the measured one by 4 percentage points in the median, but by 19 to 28 in copper, TiN and AuAl₂, and in an earlier test by 38 in VN."}, "notes": ["The spectrum is that of independent particles, without local fields or spin–orbit coupling. The free electrons' damping isn't calculated, but taken as 0.1 eV. The transitions between bands are smeared by 0.1 eV, and their lifetimes, which would smooth peaks and dips, are left out.", "A reflectance is a flat surface's at normal incidence, and the colour is that of its mirror reflection in daylight. They and ε are means over polarisations. The film is free-standing and has that mean ε, and the sunlight is AM1.5G. The sphere is far smaller than the wavelength, and a value for a range is a mean over photon energy.", "The lowest plasmon is taken as the first energy at which ε₁ rises through zero with an ε₂ under 2, or under 5 if that zero is sharp. The strongest peak of energy loss can lie far higher. Over 8 eV ε₁ often grazes zero, so the plasmon can be many eV wide, and another zero could have counted. Its energy hasn't been tested against measurement."], "values": {"unscreened_plasma_energy_of_free_electrons_eV": 4.39, "lowest_plasmon_eV": 12.86, "interband_onset_eV": null, "reflectance_percent": {"450 nm": 87, "550 nm": 87, "633 nm": 86, "650 nm": 85}, "permittivity_at_633_nm": {"ε1": -41, "ε2": 25}, "interband_ε2": {"0.5 eV": 165, "0.75 eV": 111, "1 eV": 107, "1.25 eV": 84, "1.5 eV": 54, "2 eV": 23, "3 eV": 6.2, "5 eV": 1.1}, "plasmonic_quality_−ε1/ε2_at_633_nm": 1.6, "colour_CIELAB": {"L*": 94, "a*": 0, "b*": 0, "C*": 0}, "sunlight_absorbed_by_an_opaque_piece_percent": 16, "daylight_through_a_10_nm_film_percent": 12, "absorption_of_a_small_sphere_in_water_um2_per_um3": {"400 to 700 nm": 4.7, "700 to 1350 nm": 1.4}, "mean_interband_ε2_from_800_to_2500_nm": 98}, "structure": {"cell": {"a": 10.493}, "sites": [["Mg", "8c", 0.171, 0.171, 0.171], ["Mg", "24g", 0.1432, 0.1432, 0.4576], ["In", "2a", 0, 0, 0], ["Al", "24g", 0.0915, 0.0915, 0.7223]], "relaxed_in": "r²SCAN", "starting_structure": "a calculated one from the Materials Project"}, "ground_state": {"method": "r²SCAN", "program": "dft", "energy_above_hull_meV_per_atom": 29, "magnetic_order": "none"}, "notes_on_the_results": {"notes": ["With the transitions between bands, the lowest plasmon lies at 12.86 eV, where the mean ε₁ rises through zero and ε₂, with the free electrons' part, is 0.05.", "The mean ε₂ of the transitions between bands is already over 1 at 0.3 eV, the lowest energy that is looked at, so no onset is given. A clear window, in which it stays under 1 just above the plasmon, is looked for only where the plasmon lies under 5 eV.", "The absorption of a small sphere of it in water has no strong, clear peak between 0.5 and 5 eV, but rises to 79 μm² per μm³ by 5 eV. The sphere's plasmon needs ε₁ near −3.5 and a small ε₂.", "The remaining notes are on the crystal's structure and ground state.", "Another structure of this formula, one from the Materials Project in space group Cm, lies 16 meV per atom below the crystal."]}, "run_times": {"this_property": ["r²SCAN single point with independent-particle optics (29 atoms, 5×5×5 k-mesh, 274 bands, k·p interpolation between the k-points): 5.2 min on 4 vCPUs (Intel Xeon)."]}}